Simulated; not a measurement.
{"formula": "CaYP7O20", "space_group": "C2/c", "property": "band gap", "method": {"name": "HSE06, without phonons or spin–orbit coupling, but for the values that name the coupling", "program": "dft"}, "notes": ["Coordinates of k are in the reciprocal axes of the conventional cell."], "values": {"band_gap_eV": 7.41, "gap_type": "indirect", "valence_top_at": "zone-boundary point k = (0.5, 0.5, 0)", "conduction_bottom_at": "Γ", "least_direct_gap_eV": 7.45, "least_direct_gap_at": "Γ", "band_gap_with_spin_orbit_eV": 7.41}, "structure": {"cell": {"a": 24.846, "b": 6.9, "c": 10.728, "beta": 107.54}, "sites": [["Ca", "4a", 0, 0, 0], ["Y", "4c", 0.25, 0.25, 0], ["P", "4e", 0, 0.6428, 0.25], ["P", "8f", 0.0874, 0.3683, 0.2424], ["P", "8f", 0.1401, 0.121, 0.4617], ["P", "8f", 0.1784, 0.4273, 0.6702], ["O", "8f", 0.0112, 0.2581, 0.6392], ["O", "8f", 0.0521, 0.4922, 0.3123], ["O", "8f", 0.0558, 0.217, 0.156], ["O", "8f", 0.0818, 0.0658, 0.4504], ["O", "8f", 0.1155, 0.4795, 0.6721], ["O", "8f", 0.139, 0.296, 0.3589], ["O", "8f", 0.1691, 0.2242, 0.5994], ["O", "8f", 0.1817, 0.024, 0.9449], ["O", "8f", 0.1957, 0.426, 0.0887], ["O", "8f", 0.2148, 0.3954, 0.8062]], "relaxed_in": "r²SCAN", "starting_structure": "a calculated one from the Materials Project"}, "ground_state": {"method": "r²SCAN", "program": "dft", "energy_above_hull_meV_per_atom": 3, "band_gap_eV": 6.24, "magnetic_order": "none"}, "notes_on_the_results": {"notes": ["Spin–orbit coupling doesn't change the gap in r²SCAN on this structure, and so is taken not to change HSE06's."], "on_the_method": {"known_error": "In our tests on 19 crystals other than halides to which it gave over 6 eV, HSE06 missed the measured gap, mostly an edge of absorption, by 0.65 eV on average, and was usually too narrow."}}, "run_times": {"this_property": ["HSE06 single point with band energies (58 atoms, 9 k-points, bands at 5 k-points): 32 s on 32 vCPUs (AMD EPYC).", "r²SCAN+SOC single point with band energies (58 atoms, 15 k-points, with a search for the band edges over many further k-points): 87 s on 16 vCPUs (AMD EPYC).", "Together these used 40 vCPU-minutes.", "Of these, the runs added for a study of the band edges with spin–orbit coupling (methods run: r²SCAN+SOC) used 23 vCPU-minutes.", "A calculation may also rest on runs that weren't added for it."]}}